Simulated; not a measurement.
{"formula": "BaAu2O4", "space_group": "I4_1/a", "property": "band gap under pressure", "method": {"name": "r²SCAN, from cells of slightly less and more volume with the shape and atoms relaxed, at 0 K", "program": "dft", "known_error": "In our tests of r²SCAN on nine mostly stiff crystals without moments, the gap's dE/d ln V was on average 1.0 eV from the measured one and its dE/dP 7 meV per GPa, though a soft crystal's error per GPa can be many times that."}, "notes": ["The slopes leave out spin–orbit coupling, which can change them.", "The remaining notes are on the crystal's structure and ground state.", "In our tests on compounds of Rh, Ir, Pd, Pt or Au with oxygen or a halogen, the gap in r²SCAN was typically 30 to 50% narrower than HSE06's, which may itself be too wide."], "values": {"gap_slope_with_pressure_meV_per_GPa": 13.4, "gap_slope_with_log_volume_eV": -1.32, "least_direct_gap_slope_with_log_volume_eV": -1.9, "hydrostatic_bulk_modulus_GPa": 98.2}, "structure": {"origin_choice": 2, "cell": {"a": 6.472, "c": 10.27}, "sites": [["Ba", "4a", 0, 0.25, 0.125], ["Au", "8d", 0, 0, 0.5], ["O", "16f", 0.1491, 0.0153, 0.3291]], "relaxed_in": "r²SCAN", "starting_structure": "a measured one from the Crystallography Open Database"}, "ground_state": {"method": "r²SCAN", "program": "dft", "energy_above_hull_meV_per_atom": 0, "band_gap_eV": 1.84, "band_gap_with_spin_orbit_eV": 1.75, "magnetic_order": "none"}, "notes_on_the_results": {"notes": ["With 2% less and more volume (steps of 0.02 in ln V), and the shape and atoms relaxed, the pressure changes by +2.05 and −1.88 GPa, which is a bulk modulus of 98.2 GPa. Each 1% of volume changes a by 0.47% and c by 0.07%.", "The r²SCAN gap changes by +26 meV when squeezed and by −27 meV when stretched, so dE/d ln V is −1.32 eV and dE/dP is 13.4 meV per GPa.", "The least direct gap changes by +38 meV when squeezed and by −38 meV when stretched, so its dE/d ln V is −1.90 eV and its dE/dP is 19.3 meV per GPa."]}, "run_times": {"this_property": ["r²SCAN relaxation in a fixed cell, 5 runs (14 atoms, 200 k-points): from 6 s (1 step) to 11 s (3 steps) on 16 vCPUs (AMD EPYC), summing to 43 s.", "r²SCAN single point with band energies, 3 runs (14 atoms, 4×4×4 k-mesh, bands at 45 k-points): 12 to 14 s each on 4 vCPUs (AMD EPYC), summing to 39 s.", "Together these used 14 vCPU-minutes."]}}